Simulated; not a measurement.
{"material": "amorphous SiO₂/largely crystalline HfO₂ with an oxide layer of Al, at 3.6×10¹⁴ cations/cm²", "family": "thinner and thicker dipole layers between amorphous silica and largely crystalline hafnia", "design": {"dopant": "Al", "codopant": null, "share": 50, "cations": 4}, "added_cations_1e14_per_cm2": {"Al": 3.63}, "method": "Learned potentials made this structure. NEP89 quenched the two films, and PET-MAD relaxed them, and then, with every mass set to 25 u, melted the middle of the stack at 5000 K, held it at 3200 K for 4.5 ps, cooled it to 1400 K in 9 ps and then to 100 K, and relaxed it. r²SCAN at 500 eV (PAW, Γ point, dipole correction) then relaxed it for up to 12 steps, towards 0.12 eV/Å. Atoms tagged 0 stayed where the potentials put them, and those tagged 2 moved as one body. The undoped stacks' and crystalline oxides' values were calculated beforehand in the DFT code, with the same PAW files. A threshold shift is the vacuum step of a blank, which is the same stack with a layer of HfO₂, less this stack's. The blank's layer has as many cations as this one. What HSE06 adds to the blank is taken from a blank with eight. No cell was tested for whether bonds still join the silica to the hafnia.", "check_against_measurements": "At this dose the method failed its check. With La, Al and Y, mean shifts from the blank were 0.165 V off, where predicting no shift gives 0.166, though the three came out in the measured order. From the stack with no layer, which wasn't the check's zero, they were 0.05 V off. The measured values were interpolated or scaled from other doses, and the other elements and quantities are unchecked at this one. Measured with Al alone, in other stacks: +40 mV for each 10¹⁴/cm² (Suarez-Segovia et al., IEEE Electron Device Letters), and +0.12 V for 0.56 nm of its oxide (Zheng et al., IEEE Transactions on Electron Devices, 2022).", "limits": "There is no silicon channel, gate metal or fixed charge, and the layer was put at the interface by hand. The potentials have no explicit long-range electrostatics. PET-MAD's energies favour large dipoles more than r²SCAN's do, so it probably exaggerates differences between layers. The slab's free faces can set its gap. The melt's height is fixed by an assumed volume for each oxide, which the added thickness mostly repeats.", "note": "This is one small glass. Its step scatters from glass to glass by 0.6 to 1.2 V, depending on the layer, so only the mean of many is a prediction. A state's shares are as the DFT code divides it among the atoms, and another division would give other shares.", "zero_of_the_shifts": "The blank only adds HfO₂ to HfO₂, which should shift nothing, yet its vacuum step lies 0.21 ± 0.05 V from that of the stack with no layer, for an unknown cause. So the zero of these shifts is unsure by about that much, and those from the blank were mostly more negative than the measured ones.", "threshold_shift_of_all_cells_V": {"mean": 0.254, "standard_error": 0.081, "cells": 128, "mean_from_the_stack_with_no_layer": 0.468}, "r2SCAN": {"vacuum_step_hafnia_less_silica_eV": -2.066, "slab_gap_eV": 3.88, "highest_filled_state_shares": {"O": 0.95, "Si": 0.02, "Hf": 0.02, "Al": 0.01}, "lowest_empty_state_shares": {"O": 0.42, "Si": 0.0, "Hf": 0.58, "Al": 0.0}, "threshold_shift_V": 1.775, "largest_force_left_eV_per_angstrom": 0.086, "dopants": {"Al": {"effective_coordination_number": 3.85, "oxygen_bond_angstrom": 1.783, "share_of_its_oxygens_on_Si": 0.62, "share_of_its_oxygens_on_Hf": 0.62}}, "Si_O_Si_bridges": 41, "oxygens_on_one_Si": 14, "O_O_bonds": 0}, "structure_from_the_learned_potentials": {"cell_angstrom": [10.5, 10.5, 27.0], "elements": "O O O O Si O O Si O Si O Si O O O O O Si Si O O Si Si Si O Si O O O Si O O O Si Si O O O Si O Si O O Si O Si O O Si O O O O O Si O O O O O O Si O Si Si O O O Si O O Si O O Hf O O O O O Hf O Hf Hf O O O Hf Hf O Hf Hf O O Hf Hf O O O O O O O O O Hf O O Hf Hf O O O O O O O Hf O O O Hf Hf Hf O Hf Hf O O O Hf O O O Hf O O O Hf O Hf O Hf O O O Al Al O O O Al O Al", "tags": "1110101011001110101010100111111101010000011100000000000110011100111100011122121222121121222221111111221212212122121121211121112222122112211121221111111111", "positions_angstrom": [[10.302, 3.181, 11.918], [7.937, 8.445, 9.462], [7.003, 1.954, 11.865], [5.884, 2.443, 5.296], [9.119, 0.189, 13.302], [0.564, 1.267, 5.211], [7.201, 4.519, 10.924], [8.22, 1.629, 8.096], [0.228, 4.513, 9.375], [1.666, 5.296, 9.654], [4.979, 0.571, 7.061], [3.121, 4.092, 7.478], [9.708, 10.331, 11.834], [0.67, 9.324, 9.612], [1.673, 9.368, 11.997], [8.508, 2.124, 5.056], [9.87, 7.858, 11.388], [9.2, 8.319, 5.673], [1.68, 8.289, 8.827], [8.0, 7.351, 5.067], [5.47, 0.539, 9.784], [5.835, 0.018, 8.314], [8.492, 7.44, 10.644], [1.862, 1.843, 8.573], [3.276, 1.653, 5.427], [4.596, 7.793, 8.812], [8.119, 2.236, 9.606], [3.012, 5.037, 8.774], [1.847, 2.14, 13.416], [0.32, 2.715, 13.389], [8.683, 6.245, 9.49], [1.347, 6.853, 9.527], [7.012, 6.582, 7.344], [0.577, 3.415, 10.543], [3.934, 6.487, 5.966], [3.22, 8.58, 9.282], [9.583, 1.3, 7.293], [5.411, 6.386, 5.271], [4.66, 1.943, 6.245], [0.157, 7.94, 5.024], [6.974, 6.236, 5.743], [7.455, 0.073, 13.524], [3.173, 1.747, 9.495], [7.006, 2.973, 10.617], [1.915, 0.639, 7.481], [9.534, 1.0, 5.689], [1.792, 3.168, 7.61], [2.84, 7.321, 5.106], [8.152, 7.243, 8.304], [7.395, 0.229, 7.908], [2.162, 9.77, 5.22], [4.149, 7.168, 7.407], [7.429, 4.682, 5.424], [3.195, 5.057, 6.191], [1.643, 8.293, 5.603], [5.138, 6.055, 12.55], [5.238, 6.743, 9.826], [9.048, 9.944, 5.422], [7.467, 2.858, 7.338], [7.283, 7.17, 11.693], [5.407, 3.024, 10.116], [5.506, 4.208, 15.572], [4.41, 3.12, 7.335], [1.981, 0.748, 5.836], [4.502, 1.72, 10.357], [0.726, 1.994, 9.73], [5.63, 8.938, 8.362], [4.303, 1.258, 11.923], [7.337, 3.072, 5.73], [9.196, 7.953, 7.276], [1.437, 8.235, 7.2], [0.264, 9.225, 11.206], [4.229, 3.506, 14.953], [3.886, 0.698, 14.597], [2.234, 0.505, 21.548], [0.482, 6.904, 21.972], [3.803, 0.284, 17.438], [2.238, 9.752, 19.964], [6.336, 0.676, 16.171], [5.735, 9.759, 19.961], [9.233, 0.506, 21.546], [5.734, 7.232, 20.161], [0.319, 9.222, 16.036], [5.734, 0.509, 21.545], [1.93, 4.322, 10.972], [5.486, 8.74, 16.538], [5.734, 1.982, 20.155], [9.323, 1.047, 18.041], [7.485, 8.346, 20.444], [7.485, 4.464, 21.918], [5.734, 5.759, 21.549], [0.486, 3.092, 20.446], [3.986, 4.463, 21.921], [1.992, 2.466, 16.228], [7.429, 9.646, 15.529], [2.272, 1.486, 17.978], [8.892, 4.772, 16.886], [6.996, 7.921, 14.667], [5.202, 5.68, 16.226], [3.982, 7.406, 18.426], [0.484, 4.462, 21.918], [9.235, 7.227, 20.152], [8.802, 9.914, 17.006], [7.487, 6.906, 21.971], [7.566, 7.34, 18.18], [7.485, 3.096, 20.444], [2.234, 7.225, 20.158], [9.799, 7.479, 16.112], [3.983, 8.344, 20.448], [9.376, 6.56, 17.711], [7.485, 9.714, 21.919], [0.483, 9.711, 21.915], [7.493, 1.748, 18.517], [2.234, 1.975, 20.157], [9.124, 2.311, 16.438], [6.931, 4.14, 14.799], [3.982, 6.904, 21.976], [5.625, 1.56, 17.782], [9.236, 1.978, 20.157], [5.264, 9.542, 12.284], [3.933, 2.649, 18.376], [5.702, 7.083, 17.5], [3.984, 3.095, 20.446], [5.758, 7.752, 13.181], [3.998, 8.514, 14.098], [2.091, 6.842, 18.006], [2.234, 5.755, 21.55], [5.734, 4.51, 19.963], [3.984, 1.655, 21.972], [3.986, 9.713, 21.921], [3.237, 10.077, 12.976], [7.483, 1.656, 21.97], [9.232, 9.755, 19.961], [1.798, 9.851, 14.801], [3.616, 9.48, 15.867], [9.235, 4.504, 19.96], [0.484, 1.653, 21.976], [6.159, 3.343, 16.919], [0.256, 3.687, 16.493], [2.207, 8.129, 16.537], [9.234, 5.758, 21.544], [0.735, 0.145, 17.488], [0.485, 8.341, 20.443], [2.237, 4.504, 19.965], [0.434, 2.594, 18.343], [0.209, 3.858, 14.541], [7.838, 3.531, 16.168], [6.079, 5.841, 11.09], [9.711, 1.596, 13.78], [9.445, 9.657, 14.53], [0.437, 7.849, 18.417], [3.028, 2.279, 14.724], [0.905, 5.384, 17.379], [6.09, 0.607, 12.38]]}, "structure_after_r2SCAN": {"cell_angstrom": [10.5, 10.5, 27.0], "elements": "O O O O Si O O Si O Si O Si O O O O O Si Si O O Si Si Si O Si O O O Si O O O Si Si O O O Si O Si O O Si O Si O O Si O O O O O Si O O O O O O Si O Si Si O O O Si O O Si O O Hf O O O O O Hf O Hf Hf O O O Hf Hf O Hf Hf O O Hf Hf O O O O O O O O O Hf O O Hf Hf O O O O O O O Hf O O O Hf Hf Hf O Hf Hf O O O Hf O O O Hf O O O Hf O Hf O Hf O O O Al Al O O O Al O Al", "tags": "1110101011001110101010100111111101010000011100000000000110011100111100011122121222121121222221111111221212212122121121211121112222122112211121221111111111", "positions_angstrom": [[10.308, 3.141, 11.941], [7.952, 8.417, 9.485], [7.007, 1.847, 11.851], [5.884, 2.443, 5.296], [9.062, 0.052, 13.241], [0.564, 1.267, 5.211], [7.26, 4.452, 10.939], [8.22, 1.629, 8.096], [0.233, 4.497, 9.414], [1.68, 5.272, 9.673], [4.979, 0.571, 7.061], [3.121, 4.092, 7.478], [9.67, 10.242, 11.775], [0.643, 9.28, 9.574], [1.642, 9.29, 11.946], [8.508, 2.124, 5.056], [9.877, 7.769, 11.375], [9.2, 8.319, 5.673], [1.688, 8.263, 8.817], [8.0, 7.351, 5.067], [5.474, 0.543, 9.79], [5.835, 0.018, 8.314], [8.496, 7.364, 10.63], [1.862, 1.843, 8.573], [3.276, 1.653, 5.427], [4.601, 7.783, 8.81], [8.136, 2.208, 9.611], [3.023, 5.015, 8.789], [1.776, 1.942, 13.409], [0.266, 2.563, 13.388], [8.686, 6.203, 9.453], [1.374, 6.831, 9.541], [7.012, 6.582, 7.344], [0.597, 3.395, 10.573], [3.934, 6.487, 5.966], [3.223, 8.57, 9.289], [9.583, 1.3, 7.293], [5.411, 6.386, 5.271], [4.66, 1.943, 6.245], [0.157, 7.94, 5.024], [6.974, 6.236, 5.743], [7.404, -0.111, 13.429], [3.186, 1.757, 9.484], [7.032, 2.91, 10.639], [1.915, 0.639, 7.481], [9.534, 1.0, 5.689], [1.792, 3.168, 7.61], [2.84, 7.321, 5.106], [8.152, 7.243, 8.304], [7.395, 0.229, 7.908], [2.162, 9.77, 5.22], [4.149, 7.168, 7.407], [7.429, 4.682, 5.424], [3.195, 5.057, 6.191], [1.643, 8.293, 5.603], [5.112, 5.902, 12.455], [5.253, 6.714, 9.804], [9.048, 9.944, 5.422], [7.467, 2.858, 7.338], [7.276, 7.073, 11.654], [5.418, 3.015, 10.166], [5.445, 3.906, 15.597], [4.41, 3.12, 7.335], [1.981, 0.748, 5.836], [4.495, 1.717, 10.368], [0.746, 1.978, 9.754], [5.633, 8.938, 8.382], [4.296, 1.188, 11.917], [7.337, 3.072, 5.73], [9.196, 7.953, 7.276], [1.437, 8.235, 7.2], [0.239, 9.149, 11.157], [4.141, 3.252, 14.982], [3.787, 0.468, 14.59], [2.159, -0.054, 21.574], [0.407, 6.345, 21.998], [3.725, -0.072, 17.398], [2.163, 9.193, 19.989], [6.236, 0.366, 16.098], [5.66, 9.2, 19.986], [9.158, -0.052, 21.572], [5.66, 6.673, 20.187], [0.257, 8.93, 15.948], [5.659, -0.05, 21.57], [1.947, 4.301, 10.997], [5.395, 8.402, 16.483], [5.659, 1.423, 20.18], [9.244, 0.678, 18.011], [7.411, 7.787, 20.47], [7.41, 3.905, 21.943], [5.659, 5.2, 21.574], [0.411, 2.533, 20.472], [3.911, 3.904, 21.946], [1.922, 2.15, 16.246], [7.387, 9.411, 15.42], [2.201, 1.108, 17.961], [8.82, 4.444, 16.9], [6.927, 7.719, 14.566], [5.155, 5.362, 16.284], [3.903, 7.074, 18.421], [0.41, 3.903, 21.943], [9.16, 6.668, 20.177], [8.727, 9.586, 16.936], [7.413, 6.347, 21.996], [7.506, 7.028, 18.19], [7.41, 2.537, 20.469], [2.16, 6.666, 20.183], [9.734, 7.18, 16.059], [3.908, 7.785, 20.473], [9.306, 6.26, 17.652], [7.41, 9.155, 21.944], [0.408, 9.152, 21.94], [7.411, 1.359, 18.496], [2.16, 1.416, 20.182], [9.045, 1.976, 16.44], [6.862, 3.841, 14.816], [3.908, 6.346, 22.002], [5.548, 1.205, 17.739], [9.161, 1.419, 20.182], [5.218, 9.43, 12.179], [3.86, 2.243, 18.39], [5.634, 6.805, 17.502], [3.909, 2.536, 20.471], [5.709, 7.607, 13.058], [3.961, 8.338, 13.978], [2.023, 6.529, 17.948], [2.159, 5.196, 21.575], [5.659, 3.951, 19.988], [3.909, 1.096, 21.998], [3.911, 9.154, 21.947], [3.229, 9.953, 12.9], [7.408, 1.097, 21.995], [9.157, 9.196, 19.986], [1.73, 9.584, 14.762], [3.541, 9.171, 15.782], [9.16, 3.946, 19.985], [0.41, 1.094, 22.001], [6.086, 2.997, 16.92], [0.186, 3.353, 16.542], [2.129, 7.824, 16.487], [9.159, 5.199, 21.569], [0.66, -0.219, 17.449], [0.41, 7.782, 20.469], [2.162, 3.945, 19.99], [0.354, 2.181, 18.357], [0.175, 3.63, 14.61], [7.768, 3.209, 16.173], [6.087, 5.733, 11.013], [9.616, 1.469, 13.727], [9.4, 9.501, 14.457], [0.364, 7.464, 18.422], [2.937, 2.036, 14.736], [0.843, 5.05, 17.38], [6.074, 0.479, 12.27]]}, "run_times": ["melt and quench of 2 cells with the learned potential PET-MAD, 64 runs (154 atoms): 1,910 to 7,190 s each on 4 vCPUs (AMD EPYC, Intel Xeon).", "r²SCAN relaxation, 128 runs (154 atoms): 103 to 840 s each on 16 vCPUs (AMD EPYC, Intel Xeon).", "HSE06 single point, 4 runs (154 atoms): 361 to 595 s each on 16 vCPUs (AMD EPYC)."]}